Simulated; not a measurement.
{"formula": "RbMnSb", "space_group": "P4/nmm", "property": "Mössbauer parameters", "of": {"nucleus": "121Sb"}, "method": {"name": "r²SCAN+rVV10", "program": "dft", "known_error": "In our tests its isomer shifts missed 16 measured ones by 0.5 mm/s on average, and its quadrupole couplings missed 83 measured ones of various elements, three of them Sb's, by 10% in the median."}, "notes": ["The parameters are for atoms at rest. Velocities are for the γ ray of 37.13 keV. The coupling is eQVzz, for the ground level's tabulated quadrupole moment Q of −543 mb (Stone, IAEA, INDC(NDS)-0833, 2021).", "The hyperfine field rests on the calculated magnetic order, leaves out its orbital and dipolar parts, and isn't given as a value. At Sb in Pd₂MnSb it was 15% too large (Phys. Rev. C 13, OSTI 7362589).", "The isomer shift is against InSb, from the density at the nucleus by a straight line that is fitted to the measured shifts of 16 sites. In our tests that line put InSb itself at +0.47 mm/s, and not at zero. How well it ranks similar crystals hasn't been tested.", "Spin–orbit coupling is left out, which can move the gradients at and beside Sb. In our tests it moved some heavy elements' by next to nothing, and Bi's in Bi₂Se₃ by over half.", "The gradients are those of the magnetic state, whose order, uneven filling of the orbitals or slight distortion can give a site a gradient or an asymmetry that the structure's symmetry forbids.", "The remaining notes are on the crystal's structure and ground state.", "Without a U, the gap in r²SCAN+rVV10 of a compound with moments on an open d shell can be several times too narrow.", "With spin–orbit coupling a gap in r²SCAN+rVV10 is usually too narrow, so it needn't be nearer the real one than the gap without.", "r²SCAN+rVV10 can choose the wrong magnetic order, or give one to a crystal that really has none."], "structure": {"origin_choice": 2, "cell": {"a": 4.694, "c": 8.447}, "sites": [["Rb", "2c", 0.25, 0.25, 0.3524], ["Mn", "2a", 0.75, 0.25, 0], ["Sb", "2c", 0.25, 0.25, 0.8187]], "relaxed_in": "r²SCAN+rVV10", "starting_structure": "a measured one from the Crystallography Open Database"}, "values": {"sites": {"Sb": {"isomer_shift_mm_per_s": 1.36, "quadrupole_coupling_mm_per_s": 0.18, "Vzz_1e21_V_per_m2": -0.41, "asymmetry": 0, "Vzz_axis": "along c", "contact_hyperfine_field_T": null}}}, "ground_state": {"method": "r²SCAN+rVV10", "program": "dft", "energy_above_hull_meV_per_atom": 0, "magnetic_order": "antiferromagnetic"}, "notes_on_the_results": {"notes": ["At Sb the calculation gives a contact hyperfine field of zero.", "By Löwdin's projections, Sb's valence shell holds 1.73 s and 4.60 p electrons, of which the p orbital along the axis of Vzz holds 1.57 electrons, and the two across it 1.52 each on average. These counts move charge from anions to cations, so they compare only between sites with like neighbours, and to about 0.03 electron. In our tests an imbalance of under 0.2 electron followed the gradient poorly. In a few test crystals an s electron was worth about −19 mm/s of shift, and a p electron +1."]}, "run_times": {"this_property": ["r²SCAN+rVV10 single point with electric field gradients (12 atoms, 128 k-points, spin-polarised): 15 s on 16 vCPUs (AMD EPYC).", "r²SCAN+rVV10 single point (12 atoms, 128 k-points, spin-polarised): 17 s on 16 vCPUs (AMD EPYC).", "Together these used 8.5 vCPU-minutes."]}}